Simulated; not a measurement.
{"title": "A matched pair for the selective deposition of Mo: MoCl₅, with imidazole as the inhibitor, on Mo(110) and on Si₃N₄", "precursor": "MoCl₅ [molybdenum pentachloride]", "inhibitor": "imidazole", "series": ["Selective deposition: MoCl₅ [molybdenum pentachloride], after each inhibitor, on two surfaces. The first is bare Mo(110), and the second is amorphous Si₃N₄ with 4.3 NH₂ and 4.3 NH per nm²"], "method": "Plane-wave PAW DFT, on periodic slabs. Learned potentials quenched any glass and proposed the poses and paths, and r²SCAN+rVV10 refined the lowest, so it gives the structures, bond lengths and charges. The other functionals' energies are single points on those structures, with hybrids only where the slab has a gap. A lower pose or path may exist, and only a few sorts of first reaction were searched. On a layer those were up to three sorts at what is left of the surface, and one attack on the inhibitor.", "known_errors": "Such calculations failed our test of whether they predict a measured selectivity. A kinetic rule, which we fixed beforehand, turned their energies into a call of growth on one surface, on the other, or with no selectivity. It was right for 22 of 50 published cases (44%), where always saying “no selectivity” is right for 25. Of the 25 selective cases it got 6 and had 3 backwards, and it called 9 of the other 25 selective. Where all the functionals agreed it was right for 19 of 38. On 24 further cases it got 11, as does that same guess. This tests the slabs, the energies and that rule together, and says nothing of any one energy's accuracy. The simpler comparisons of rates that are given here weren't tested themselves, and neither they nor the methods' agreement should be read as a forecast of whether or where a film grows. Each surface is one small, ideal patch, which is taken to stay as it is. A rate is that of the most reactive site that was found, however scarce, so a face with few such sites can seem as reactive as one with many. Steps, grain boundaries, dirt, later reactions, the precursor's decomposition in the gas and the growth of nuclei are left out, so a ratio of first steps' rates isn't a film's selectivity. This method's transition states missed our check against measurements: r²SCAN+rVV10 put 18 of 19, mostly of small molecules on silicon and metals, lower against the gas than experiments do, and was off by 0.38 eV on average (76% of their mean size, or 3.7 decades in a rate at 250 °C), and rev-vdW-DF2 by 0.30 eV (59%). A second check judged r²SCAN+rVV10's mean errors by pass marks that we fixed beforehand. Its measurements are mostly of small molecules, and its desorptions mostly of weakly bound ones, near 200 K. The 55 free-energy barriers to desorption from metals were 22% off, mostly too high, which passes, but is no better than guessing one value for all (rev-vdW-DF2 was 30% off, mostly too low, and misses). Without Au and Ag r²SCAN+rVV10's error is 32%, which would miss. The 31 on bare oxides and graphite were 18% off, which passes (rev-vdW-DF2 was 29% off, and misses). The 20 prefactors of desorption were 1.5 decades off, mostly too high, which only just passes, but is no better than guessing one value for all. The 16 free-energy barriers to a first reaction on metals were 26% off, mostly too low, which misses (rev-vdW-DF2 was 26% off, mostly too low, and misses). The 14 free-energy barriers to a layer's decomposition on metals were 51% off, mostly too high, which misses, and is no better than guessing one value for all (rev-vdW-DF2 was 50% off, and misses). The worst was four times too high, in a perfect layer that left its fragments no free site, and 3 more layers gave no value. The 10 chances that a precursor reacts at a collision were 4.2 decades off, too high in 8, which misses, and is no better than guessing one value for all (rev-vdW-DF2 was 4.0 decades off, too high in 8, and misses). About half of those references are our estimates from the dose that saturates a face, whereas the calculation is for its best site. The 12 chances that H₂ or CH₄ reacts at a collision with a metal were 1.6 decades off, too high in 12, which passes (rev-vdW-DF2 was 1.0 decades off, too high in 10, and passes). The 43 full layers' densities were 27% off, which misses. On metals the outcome was right for 42 of 43 molecules that react on heating, and 18 of 27 that leave whole, which misses. Another 5 of its slowest cases hadn't ended. No rate was checked for a precursor of Mo, Ru or Hf, on a native oxide, or for any precursor on a layer. The Si₃N₄ slab isn't in its lowest form. The values here count from the slab as it was prepared, unless they say otherwise.", "definitions": "Energies are electronic ones, in eV, with no zero-point term. A binding energy, a top and a reaction energy count from the surface and the molecule apart, and are negative where they lie lower. A reaction's top is its highest saddle, or what stands in for one, and its products may lie higher still. Its barrier is that top above the whole molecule's bound state, as it's given. No barrier was searched between that state and the gas or a path's start, so the desorption barrier is taken as the binding's size. A reaction's values are those of the site where its path was followed, and its product may lie lower at another. A table of the fastest reaction's rates takes each method's own fastest at each temperature. But on a layer each reaction's way in from the gas was followed too, and gives the top where it's the harder step. A star marks what is bound to the surface, and ·H a molecule or ligand that has taken up a hydrogen.", "rates": {"about": "Rates are by transition-state theory, from each named method's energies on r²SCAN+rVV10's structures, with a value for each temperature. The spread is the range of the methods' logarithms. rev-vdW-DF2 and optB88-vdW are close kin, so their agreement shows little. Gases are ideal, with their translation, rigid rotation, symmetry number and spin. Calculated vibrations are r²SCAN+rVV10's harmonic ones, of the whole molecule and of the surface's light atoms that it engages. A small imaginary one counts as real, and any under 50 cm⁻¹ is raised to that. Vibrations from the clean face are r²SCAN+rVV10's harmonic ones for the same sort of state without the inhibitor, so they leave out any entropy that crowding takes. Estimated vibrations come from a rule of ours, which turns a gas's rigid motions into soft vibrations and is fitted to calculated ones, so their prefactors are only typical ones. On 919 calculated states, most of them outside that fit, it misses the free energy's thermal part by 12% on average (about 13-fold in a rate at 280 °C), and by far more with bulky ligands, so it's shifted to match a like calculated state where there is one. Every site is taken to cover 0.2 nm², to match the calculated one, to ignore its neighbours and to trap each molecule that strikes it while it's empty. Desorption follows from that by detailed balance. “At once” marks a constant over kT/h, about 10¹³ s⁻¹, where this theory fails and no spread is given. A reaction's rate is how fast an unreacted site is converted for good, if that were its only reaction. A product can fall back until its by-product leaves, or until a further step uses it up, which is assumed to take a second. Only the time that a site spends unreacted is counted, so a rate can exceed that step's. A reaction with no barrier, whose product lies below the bound molecule, is taken straight from the gas, with no wait as that molecule, so its rate is an upper limit. An H atom that splits off an arriving molecule on a metal is assumed not to return. The rate includes the wait for a molecule, so it can't exceed the collisions, and methods that all reach that limit may still differ on the barrier. Tunnelling, other conformers and a weakly bound molecule's free gliding are left out, so the spread isn't the whole error. These are single steps on an ideal face, and not rates of growth.", "celsius": [250, 400, 550], "pressures_Pa": {"inhibitor": 100}}, "surfaces": {"Mo(110)": {"is": "bare Mo(110)", "work_function_eV": {"r²SCAN+rVV10": 4.74}}, "Si₃N₄": {"is": "amorphous Si₃N₄ with 4.3 NH₂ and 4.3 NH per nm²", "note": "This is one patch of 1.2 nm² of one glass, whose sites differ from each other and from other patches'. Its top has tetrahedra that share an edge, which may be unusually reactive.", "slab's_band_edges_from_the_vacuum_eV": {"r²SCAN+rVV10": {"highest_filled": -4.53, "lowest_empty": -0.76}, "HSE06-D3(BJ)": {"highest_filled": -5.15, "lowest_empty": -0.75}}}}, "precursor_on_the_clean_surfaces": {"Mo(110)": {"cell": "1.12 nm², 64 atoms before the gas, 3×3 k-points and 510 eV", "doubts": ["Some of these results are doubtful; see the notes after them."], "whole_molecule": {"held_by": "4 bonds between its Mo and the face's Mo and 8 bonds between its Cl and the face's Mo", "shortest_distances_Å": {"its Mo to the face's Mo": 2.58, "its Cl to the face's Mo": 2.41}, "its_most_stretched_bond": "Mo–Cl, by 16%", "bader_charge_of_the_bound_molecule_e": -1.8, "binding_energy_eV": {"r²SCAN+rVV10": -6.78, "rev-vdW-DF2": -6.31, "optB88-vdW": -6.23, "spread": "0.55 eV (8%)"}, "vibrations": "calculated", "desorption": {"log10_prefactor_per_second_at_400_C": 17.4, "log10_rate_constant_per_second": {"r²SCAN+rVV10": [-46.6, -32.3, -23.3], "rev-vdW-DF2": [-42.0, -28.8, -20.4], "optB88-vdW": [-41.3, -28.2, -19.9], "spread": [5.3, 4.1, 3.4]}}}, "fastest_reaction_by_r²SCAN+rVV10_at_400_C": {"equation": "MoCl₅ → MoCl₄* + Cl*", "doubts": ["Some of these results are doubtful; see the notes after them."], "sort": "scission of its Mo–Cl bond", "bader_charge_of_the_gas's_atoms_at_its_end_e": -2.19, "reaction_energy_eV": {"r²SCAN+rVV10": -7.56, "rev-vdW-DF2": -6.98, "optB88-vdW": -6.85, "spread": "0.71 eV (9%)"}, "vibrations": "calculated", "notes_on_the_results": {"doubts": ["No barrier was found on the path to its product, so its rate is an upper limit."]}}, "notes_on_the_results": {"doubts": ["The search for poses also met a reacted state (MoCl₅ → MoCl₃* + Cl* + Cl*) at about -7.7 eV in r²SCAN+rVV10, below the bound molecule and every product on the surface that is given. No path to it is given, so the molecule may be held more firmly than these values and rates suggest."]}}, "Si₃N₄": {"cell": "1.16 nm², 105 atoms before the gas, 1×1 k-points and 510 eV", "doubts": ["Some of these results are doubtful; see the notes after them."], "whole_molecule": {"held_by": "1 bond between its Mo and the face's N and 2 hydrogen bonds between its Cl and the face's H", "shortest_distances_Å": {"its Mo to the face's N": 1.88, "its Cl to the face's H": 2.08}, "its_most_stretched_bond": "Mo–Cl, by 10%", "bader_charge_of_the_bound_molecule_e": -0.68, "binding_energy_eV": {"r²SCAN+rVV10": -2.49, "rev-vdW-DF2": -2.27, "optB88-vdW": -2.47, "HSE06-D3(BJ)": -2.83, "spread": "0.56 eV (22%)"}, "vibrations": "calculated", "desorption": {"log10_prefactor_per_second_at_400_C": 18.3, "log10_rate_constant_per_second": {"r²SCAN+rVV10": [-4.3, 0.8, 3.9], "rev-vdW-DF2": [-2.2, 2.4, 5.2], "optB88-vdW": [-4.1, 0.9, 4.1], "HSE06-D3(BJ)": [-7.5, -1.8, 1.9], "spread": [5.3, 4.2, 3.3]}}}, "fastest_reaction_by_r²SCAN+rVV10_at_400_C": {"equation": "N–H* + MoCl₅ → N–MoCl₄* + HCl", "sort": "exchange of its Cl with the face's N–H", "lengths_at_its_top_Å": {"N–H, parting": 3.25, "Mo–Cl, parting": 3.53, "Mo–N, forming": 1.92}, "vibrations": "calculated", "log10_prefactor_per_second_at_400_C": 12.4, "notes_on_the_results": {"doubts": ["At its path's end the HCl has given its proton to another atom, so its desorption energy includes its forming again."]}}, "other_reactions": [{"equation": "MoCl₅ → MoCl₅*, with new covalent bonds", "r²SCAN+rVV10": {"reaction_energy_eV": -1.59}, "notes_on_the_results": {"doubts": ["At 400 °C its product mostly falls back."]}}], "notes_on_the_results": {"doubts": ["One of the face's protons moved to, or well towards, another atom under the bound molecule. The binding includes that, and no barrier to it was searched for."]}}}, "inhibitor_on_the_clean_surfaces": {"Mo(110)": {"cell": "1.12 nm², 64 atoms before the gas, 3×3 k-points and 510 eV", "whole_molecule": {"held_by": "2 bonds between its N and the face's Mo and 6 bonds between its C and the face's Mo", "shortest_distances_Å": {"its N to the face's Mo": 2.09, "its C to the face's Mo": 2.27}, "its_most_stretched_bond": "N–C, by 9%", "bader_charge_of_the_bound_molecule_e": -1.0, "binding_energy_eV": {"r²SCAN+rVV10": -2.56, "rev-vdW-DF2": -2.28, "optB88-vdW": -2.16, "spread": "0.40 eV (16%)"}, "vibrations": "calculated", "desorption": {"log10_prefactor_per_second_at_400_C": 18.3, "log10_rate_constant_per_second": {"r²SCAN+rVV10": [-6.0, -0.6, 2.8], "rev-vdW-DF2": [-3.3, 4.6], "optB88-vdW": [-2.1, 2.5, 5.3]}}}, "fastest_reaction_by_r²SCAN+rVV10_at_400_C": {"equation": "imidazole → C₃H₃N₂* + H*, by C–H scission", "doubts": ["Some of these results are doubtful; see the notes after them."], "sort": "scission of one of its C–H bonds", "bader_charge_of_the_gas's_atoms_at_its_end_e": -1.27, "vibrations": "calculated", "notes_on_the_results": {"doubts": ["No barrier was found on the path to its product, so its rate is an upper limit.", "Its reaction energy is that of a lower form of the product, to which no way was calculated."]}}, "log10_rate_of_the_fastest_reaction_per_site_per_second": {"r²SCAN+rVV10": [5.4, 5.4, 5.3], "rev-vdW-DF2": [5.4, 5.4, 5.3], "optB88-vdW": [5.4, 5.4, 5.3], "spread": [0.0, 0.0, 0.0]}, "other_reactions": [{"equation": "imidazole → N₂C₃H₃* + H*, by N–H scission", "doubts": ["Some of these results are doubtful; see the notes after them."], "notes_on_the_results": {"doubts": ["Its reaction energy is that of a lower form of the product, to which no way was calculated."]}}]}, "Si₃N₄": {"cell": "1.16 nm², 105 atoms before the gas, 1×1 k-points and 510 eV", "whole_molecule": {"held_by": "1 hydrogen bond between its H and the face's N and 3 hydrogen bonds between its N and the face's H", "shortest_distances_Å": {"its H to the face's N": 2.04, "its N to the face's H": 2.25}, "bader_charge_of_the_bound_molecule_e": -0.02, "binding_energy_eV": {"r²SCAN+rVV10": -0.96, "rev-vdW-DF2": -0.9, "optB88-vdW": -1.0, "HSE06-D3(BJ)": -1.03, "ωB97M-V": -0.96, "spread": "0.13 eV (14%)"}, "vibrations": "calculated", "desorption": {"log10_prefactor_per_second_at_400_C": 16.9, "log10_rate_constant_per_second": {"r²SCAN+rVV10": [9.0, 10.8, 11.9], "rev-vdW-DF2": [9.6, 11.2, 12.3], "optB88-vdW": [8.7, 10.5, 11.7], "HSE06-D3(BJ)": [8.3, 10.3, 11.5], "ωB97M-V": [9.1, 10.8, 11.9], "spread": [1.3, 0.9, 0.8]}}}, "fastest_reaction_by_r²SCAN+rVV10_at_400_C": {"equation": "NH₂* + imidazole → N₂C₃H₃* + NH₃", "sort": "condensation of its N–H with the face's N–H group", "lengths_at_its_top_Å": {"N–H, parting": 2.47, "H–N, forming": 1.01, "Si–N, forming": 1.91}, "barrier_eV": {"r²SCAN+rVV10": 1.68, "rev-vdW-DF2": 1.63, "optB88-vdW": 1.63, "HSE06-D3(BJ)": 1.71, "ωB97M-V": 1.64, "spread": "0.08 eV (5%)"}, "reaction_energy_with_the_by_product_in_the_gas_eV": {"r²SCAN+rVV10": -0.41, "rev-vdW-DF2": -0.39, "optB88-vdW": -0.47, "HSE06-D3(BJ)": -0.49, "ωB97M-V": -0.47, "spread": "0.10 eV (24%)"}, "desorption_barrier_of_the_by_product_eV": {"r²SCAN+rVV10": 0.19, "rev-vdW-DF2": 0.15, "optB88-vdW": 0.2, "HSE06-D3(BJ)": 0.17, "ωB97M-V": 0.19, "spread": "0.05 eV (26%)"}, "vibrations": "calculated and estimated", "log10_prefactor_per_second_at_400_C": 12.3}, "log10_rate_of_the_fastest_reaction_per_site_per_second": {"r²SCAN+rVV10": [-5.1, -5.7, -4.6], "rev-vdW-DF2": [-6.5, -5.9, -4.7], "optB88-vdW": [-5.3, -5.1, -4.0], "HSE06-D3(BJ)": [-5.3, -5.5, -4.4], "ωB97M-V": [-5.1, -5.5, -4.4], "spread": [0.8, 0.7]}, "other_reactions": [{"equation": "imidazole → N₂C₃H₃* + H*, by N–H scission, opening one of the face's Si–N bonds", "doubts": ["Some of these results are doubtful; see the notes after them."], "notes_on_the_results": {"doubts": ["At 400 °C its product mostly falls back.", "Its reaction energy is that of a lower form of the product, to which no way was calculated."]}}]}}, "inhibitor_layers": {"Mo(110)": {"form": "a layer of C₃H₃N₂ from imidazole, held by C–Mo and N–Mo bonds (imidazole → C₃H₃N₂* + ½ H₂)", "molecules_in_the_cell": 9, "molecules_per_nm2": 5.9, "height_Å": 4.9, "bonds_to_the_face": {"C–Mo": {"for_each_molecule": 2.6, "mean_Å": 2.32}, "N–Mo": {"for_each_molecule": 2.1, "mean_Å": 2.27}}, "share_of_the_face_hidden_from_above": 0.97, "widest_opening_from_above_Å": 0.9, "widest_opening_with_one_missing_Å": 2.3, "energy_of_adding_the_first_eV": {"r²SCAN+rVV10": -2.53, "rev-vdW-DF2": -2.32, "optB88-vdW": -2.26, "spread": "0.27 eV (11%)"}}, "Si₃N₄": {"form": "a layer of C₃H₃N₂ and H from imidazole, held by N–Si bonds, in which each molecule has opened one of the face's own bonds (imidazole → C₃H₃N₂* + H*)", "doubts": ["Some of these results are doubtful; see the notes after them."], "molecules_in_the_cell": 2, "molecules_per_nm2": 1.7, "height_Å": 3.6, "bonds_to_the_face": {"N–Si": {"for_each_molecule": 1.0, "mean_Å": 1.77}}, "share_of_the_face_hidden_from_above": 0.4, "widest_opening_from_above_Å": 6.1, "widest_opening_with_one_missing_Å": 8.6, "face's_protons_left_in_the_cell": {"N–H": 17}, "energy_of_adding_the_first_eV": {"r²SCAN+rVV10": -1.41, "rev-vdW-DF2": -1.15, "optB88-vdW": -1.32, "HSE06-D3(BJ)": -1.42, "ωB97M-V": -1.43, "spread": "0.28 eV (20%)"}, "notes_on_the_results": {"doubts": ["By r²SCAN+rVV10 this form wouldn't be taken up in 100 s at 100 Pa and then stay for a second, between 100 and 300 °C, so the layer may not form.", "The layer that we call full hides 40% of the face, not counting the face's own groups, and has an opening 6.1 Å wide. One more molecule can be added, and only our criterion on its energy stops the layer there.", "Its first molecule's energy is -1.41 eV in r²SCAN+rVV10, where the separate calculation of its reactions on the clean face gave -0.79, at another site or in another pose or cell."]}}}, "precursor_on_a_full_layer": {"Mo(110)": {"cell": "1.54 nm², with 160 atoms in the slab and its layer, 2×2 k-points and a cutoff of 510 eV", "doubts": ["Some of these results are doubtful; see the notes after them."], "not_searched": ["No further reaction was searched, since in the learned potential the precursor reacts freely with the face itself."], "whole_molecule": {"held_by": "the charge that it has traded with the surface, with hydrogen bonding of its Cl to an inhibitor's H", "shortest_distances_Å": {"its Cl to an inhibitor's H": 2.44}, "height_of_its_Mo_above_the_undisturbed_layer's_highest_heavy_atom_Å": 2.1, "bader_charge_of_the_bound_molecule_e": -1.47, "binding_energy_eV": {"r²SCAN+rVV10": -3.98, "rev-vdW-DF2": -3.24, "optB88-vdW": -3.6, "spread": "0.74 eV (19%)"}, "vibrations": "estimated", "desorption": {"log10_prefactor_per_second_at_400_C": 16.8, "log10_rate_constant_per_second": {"r²SCAN+rVV10": [-20.2, -11.9, -6.7], "rev-vdW-DF2": [-13.0, -6.3, -2.1], "optB88-vdW": [-16.5, -9.0, -4.3], "spread": [7.2, 5.6, 4.6]}}}, "fastest_reaction_by_r²SCAN+rVV10_at_400_C": {"equation": "MoCl₅ → MoCl₄* + Cl*", "doubts": ["Some of these results are doubtful; see the notes after them."], "sort": "scission of its Mo–Cl bond", "lengths_at_its_top_Å": {"Mo–Cl, parting": 3.12}, "barrier_eV": {"r²SCAN+rVV10": 1.74, "rev-vdW-DF2": 1.73, "optB88-vdW": 1.96, "spread": "0.23 eV (13%)"}, "top_eV": {"r²SCAN+rVV10": -2.25, "rev-vdW-DF2": -1.51, "optB88-vdW": -1.64, "spread": "0.74 eV (33%)"}, "reaction_energy_eV": {"r²SCAN+rVV10": -3.76, "rev-vdW-DF2": -2.77, "optB88-vdW": -2.9, "spread": "0.99 eV (26%)"}, "vibrations": "from the clean face and estimated", "log10_prefactor_per_second_at_400_C": 12.0, "notes_on_the_results": {"doubts": ["By r²SCAN+rVV10 at 400 °C its product mostly falls back, so its rate rests on the assumed further step, and would be higher if that is quicker."]}}, "note_on_the_rates": "They take the molecule to wait as the bound ion, whose coverage isn't known. An empty site's rate, which is an upper limit, has a log10 of 4.1 at 400 °C in r²SCAN+rVV10.", "log10_rate_of_the_fastest_reaction_per_site_per_second": {"r²SCAN+rVV10": [-5.2, -2.9, -2.6], "rev-vdW-DF2": [-5.7, -4.6, -4.0], "optB88-vdW": [-8.0, -6.4, -5.5], "spread": [2.8, 3.5, 2.9]}, "notes_on_the_results": {"doubts": ["The bound precursor is partly or wholly an ion, with no bond to the face or the layer. Such ions repel, so this binding holds only for about one to a cell, and doesn't show that they would fill the sites. No hybrid checked that transfer of charge, which semilocal functionals tend to overstate."]}}, "Si₃N₄": "It wasn't calculated, since this layer isn't shown to stay at any of these temperatures, by any of the methods."}, "precursor_on_a_layer_with_one_molecule_missing": {"Mo(110)": {"cell": "1.54 nm², with 152 atoms in the slab and its layer, 2×2 k-points and a cutoff of 510 eV", "doubts": ["Some of these results are doubtful; see the notes after them."], "not_searched": ["No further reaction was searched, since in the learned potential the precursor reacts freely with the face itself."], "whole_molecule": {"held_by": "the charge that it has traded with the surface, with hydrogen bonding of its Cl to an inhibitor's H", "shortest_distances_Å": {"its Cl to an inhibitor's H": 2.17}, "bader_charge_of_the_bound_molecule_e": -1.7, "binding_energy_eV": {"r²SCAN+rVV10": -4.36, "rev-vdW-DF2": -3.49, "optB88-vdW": -3.79, "spread": "0.87 eV (20%)"}, "vibrations": "estimated", "desorption": {"log10_prefactor_per_second_at_400_C": 16.8, "log10_rate_constant_per_second": {"r²SCAN+rVV10": [-23.7, -14.7, -8.9], "rev-vdW-DF2": [-15.4, -8.2, -3.6], "optB88-vdW": [-18.3, -10.5, -5.5], "spread": [8.3, 6.5, 5.3]}}}, "fastest_reaction_by_r²SCAN+rVV10_at_400_C": {"equation": "MoCl₅ → MoCl₄* + Cl*", "doubts": ["Some of these results are doubtful; see the notes after them."], "sort": "scission of its Mo–Cl bond", "reaction_energy_eV": {"r²SCAN+rVV10": -4.13, "rev-vdW-DF2": -3.34, "optB88-vdW": -3.53, "spread": "0.79 eV (19%)"}, "vibrations": "from the clean face and estimated", "notes_on_the_results": {"doubts": ["No barrier was found on the path to its product. By r²SCAN+rVV10 at 400 °C its product mostly falls back, so its rate rests on the assumed further step, and would be higher if that is quicker, as when its parts move apart on the metal or one of them desorbs.", "That nothing hinders its way from the gas is the learned potential's finding alone."]}}, "note_on_the_rates": "They take the molecule to wait as the bound ion, whose coverage isn't known. An empty site's rate, which is an upper limit, has a log10 of 4.1 at 400 °C in r²SCAN+rVV10.", "log10_rate_of_the_fastest_reaction_per_site_per_second": {"r²SCAN+rVV10": [-3.3, -2.8, -2.5], "rev-vdW-DF2": [-2.6, -2.3, -2.1], "optB88-vdW": [-3.7, -3.1, -2.8], "spread": [1.1, 0.8, 0.7]}, "notes_on_the_results": {"doubts": ["The bound precursor is partly or wholly an ion, with no bond to the face or the layer. Such ions repel, so this binding holds only for about one to a cell, and doesn't show that they would fill the sites. No hybrid checked that transfer of charge, which semilocal functionals tend to overstate."]}}, "Si₃N₄": "It wasn't calculated, since this layer isn't shown to stay at any of these temperatures, by any of the methods."}, "comparison": {"about": "These are calculated steps on ideal slabs, and no forecast of whether or where a film grows, even where the methods agree. A rule that we built on such steps called 22 of 50 published cases of selective deposition rightly (44%), where always saying “no selectivity” gets 25. What follows comes from the same states as the rates above. The precursor's uptake is how often an empty site gains it for at least a second. Where the bound molecule stays that long, every collision is assumed to count, less any that a calculated saddle before that state turns back. Otherwise it's the collisions times the chance of its likeliest reaction that leaves its central atom there. It has a range where a product can fall back or carry that atom off, or where the whole molecule, if it ignored its neighbours, would fill most sites but leaves within a second, as the further step that uses that state up takes a second or no time. Where r²SCAN+rVV10 has a by-product leave within that second, its calculated exit is the further step, and gives no range. By our own criterion the inhibitor stays where a lone molecule takes the layer's form within 100 s at 100 Pa, and then can't return to the gas within a second. A form that loses an H to a metal, or an acidic one to a bare metallic nitride's N or a metal's adsorbed O (whose hop to the metal is assumed), stays instead unless it's over 0.2 eV uphill in free energy, with that H adsorbed or gone as H₂ at 0.1 Pa, and always where we lack the H's energy. The layer is then taken to be complete, unless heat removes one of its molecules, or takes one over the top of a scission on a metal (other than a β hydrogen's), within a second, which may only thin it, and the precursor then has no rate. Nor has it where a form that wouldn't last crosses such a top, or loses one of two fragments other than H, sooner than it returns to the gas. Otherwise, where no form stays the surface is taken to be clean, though a few molecules may still break there, and where only another form does, whose layer wasn't calculated, the precursor has no rate. A layer is full by our own cut-off on what a further molecule gains, and a missing molecule's site is as it was before the inhibitor came. Further bonds, cross-links and reactions of a molecule's leftover ligands are left out, and only a few sorts of loss were searched. A form that has given off a by-product is assumed not to return, though on a hydroxylated oxide it might, by taking a neighbouring OH's proton.", "the_inhibitor's_fate": {"Mo(110)": {"note": "These leave out its decomposition, which has no calculated rate.", "r²SCAN+rVV10": ["stays unless it decomposes", "stays unless it decomposes", "stays unless it decomposes"], "rev-vdW-DF2": ["stays unless it decomposes", "stays but may not fill its layer", "stays but may not fill its layer"], "optB88-vdW": ["stays unless it decomposes", "stays unless it decomposes", "stays but may not fill its layer"]}, "Si₃N₄": {"r²SCAN+rVV10": ["has no known fate (its layer's energies and a lone molecule's disagree)", "doesn't stay", "doesn't stay"], "rev-vdW-DF2": ["doesn't stay by the paths that were found", "doesn't stay", "doesn't stay"], "optB88-vdW": ["doesn't stay by the paths that were found", "doesn't stay", "doesn't stay"], "HSE06-D3(BJ)": ["has no known fate (its layer's energies and a lone molecule's disagree)", "doesn't stay", "doesn't stay"], "ωB97M-V": ["has no known fate (its layer's energies and a lone molecule's disagree)", "doesn't stay", "doesn't stay"]}}, "log10_of_the_precursor's_uptake_on_Mo(110)_over_that_on_Si₃N₄": {"without the inhibitor": {"r²SCAN+rVV10": [0.0, 0.1, 0.5], "rev-vdW-DF2": [0.0, 0.5, "0.4 to 1.4"], "optB88-vdW": [0.0, 0.0]}}, "at_400_C": {"the inhibitor": "By r²SCAN+rVV10, on Mo(110) the inhibitor stays unless it decomposes, and on Si₃N₄ it doesn't stay. On Mo(110) no rate is given for the layer's loss by heat or H₂. The film's own surface is like Mo(110), so in this model further doses of the inhibitor would fare on the film as they do there.", "without the inhibitor": "By r²SCAN+rVV10, on Mo(110) the precursor binds by 6.8 eV and stays, and is assumed to be taken up at every collision, which is an upper limit, as any barrier on its way in is left out. On Si₃N₄ the precursor is taken up by reacting (N–H* + MoCl₅ → N–MoCl₄* + HCl), at about 10^4 s⁻¹. On Si₃N₄ that uptake is an empty site's, but most sites hold the whole molecule, and so react at about 10^2 s⁻¹. Its calculated uptake is within tenfold on the two by all 3 methods. It's over 1 s⁻¹ on both by all 3 methods."}}, "run_times": {"about": "Measured hours of all the calculations that this pair draws on, most of which other records share. A card is a GPU.", "programs": ["dft", "dft", "PET-MAD-S 1.6.0", "simple-dftd3 1.7"], "r²SCAN+rVV10": {"core_hours": 787.32}, "rev-vdW-DF2": {"core_hours": 88.89}, "optB88-vdW": {"core_hours": 82.26}, "HSE06-D3(BJ)": {"core_hours": 31.42, "card_hours": 0.07}, "ωB97M-V": {"core_hours": 67.47, "card_hours": 0.01}, "searches, and other runs": {"core_hours": 317.91, "card_hours": 0.21}}}